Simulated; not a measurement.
{"material": "amorphous TeO₂", "defect": "Hf in place of Te", "method": "These results are calculated by density functional theory, in the hybrid HSE06 unless a key names another functional. The film is modelled by 6 periodic cells, with no surface, which were chosen from 8 for a low energy and a wide gap. First the learned potential PET-MAD-S 1.6 quenched them from the melt at about 50 K/ps, with springs to keep hot anions from pairing. r²SCAN then aged each by keeping whichever of over 100 local disturbances lowered it, and r²SCAN+rVV10 relaxed it to zero stress. Plain r²SCAN then relaxed its atoms once more. Each site is a random Te atom of a cell. The film only relaxes about the defect, and isn't melted or annealed with it, so an impurity that was there during growth may be bonded otherwise. Our plane-wave PAW DFT code relaxed each charge at fixed volume and spin, first in r²SCAN (500 eV) from distorted starts and from the neighbouring charges' structures, and then in HSE06 (450 eV) from the best of those, at Γ. Spin–orbit coupling and zero-point motion are left out. Charged cells have Kumagai and Oba's correction, and vertical levels that of Gake et al., both in our own code, with the film's dielectric constants from perturbation theory in r²SCAN, at Γ in one to three of its cells.", "known_error": "In our tests, mostly on vacancies, H and main-group guests in oxides and nitrides, a site's thermodynamic level in HSE06 moved by 0.05 eV in VASP at the same structures (root mean square), by 0.2 in a cell four times as large, and by 0.2 with 60% more starts, which moved a mean of six sites by 0.1. Most hardly moved, and a few by 1 eV or more. Those starts moved HSE06's vertical levels by 0.4 eV, and formation energies in both HSE06 and r²SCAN by 0.2, apart from two sites in Si₃N₄. Where we compared them, HSE06's gaps of such cells lay from about 1.5 eV under measured ones (SiO₂ and AlN) to about 1 over (Nb₂O₅), so whether a level near an edge is in a real film's gap isn't settled.", "check_against_measurements": "In HSE06, eleven vertical levels in amorphous oxides were 0.9 eV from measured absorption, photoemission and detrapping energies (root mean square), which misses our bar of 0.6, though an absorption also has the attraction that these leave out. The error in a change was 1.2 eV, against 2.1 for predicting none. HSE06's thermodynamic levels in two silicate glasses failed against redox potentials in melts: under 80% of pairs were in order, and changes were worse than predicting none. A melt compensates each charge and these cells don't, and the errors follow the defect's charge, by about 1 eV for each unit.", "definitions": "A level is the Fermi level at which two relaxed charges are equal in energy, whatever barrier lies between them. A vertical level keeps the atoms of its first charge, and has no attraction between electron and hole. Each method's edges are its own highest filled and lowest empty levels of the same cell with nothing added. They can be tail states, and they and the film's own traps can lie on the miscoordinated atoms that a fast quench leaves. U is the level at which a charge gains an electron less that at which it loses one. It is given only at sites where every carrier is on or beside the defect, and the spin on the Hf changes in both steps with no bond between anions made or broken, so its mean needn't be the difference of the mean levels. A carrier counts as spread if under about half of it lies in a sphere of 15 atoms' volume. So small a cell can't hold a shallow, hydrogen-like state. A state with no unpaired electron is spin-restricted. Each method has its own state of each charge, which is the lowest that it found, except that one with a spread carrier has to be 0.7 eV lower to count, and one with a carrier trapped elsewhere 0.5 eV. Charges that weren't tried can be lower, as the film itself can trap further carriers. A bond is any contact within 0.45 Å of the covalent radii's sum that no third atom bridges at over 80°. Formation energies have the Fermi level at the method's own valence edge, and exchange atoms with hcp Hf and trigonal Te. They leave out what the glass itself gained, where undoing the defect shows a gain. If the Hf held all the change, its formal valence would be the charge plus 4. An atom's spin or share is that in its Voronoi cell.", "charges_tried": ["+1", "0", "−1"], "site": "6 of 6", "place_angstrom": [11.35, 5.13, 6.92], "bonds_of_the_Te_that_was_there_in_r2scan": "O at 1.85, O at 1.99, O at 2.00, O at 2.31 Å", "the_host_cells_atoms_by_number_of_bonds_in_r2scan": {"O": {"1": 6, "2": 59, "3": 3}, "Te": {"3": 7, "4": 23, "5": 4}}, "structure_before_relaxing_made_from_the_r2scan_host": {"lattice_angstrom": [[11.893, 0.335, 0.009], [0.335, 11.0, 0.235], [0.012, 0.231, 12.333]], "positions_angstrom": {"O1": [7.55, 8.55, 1.08], "O2": [6.77, 0.76, 7.57], "O3": [0.49, 6.57, 5.17], "O4": [11.77, 10.83, 11.58], "O5": [7.14, 11.31, 1.65], "O6": [11.79, 1.25, 8.59], "O7": [9.92, 4.62, 5.18], "O8": [5.36, 3.52, 10.26], "O9": [9.12, 1.61, 8.93], "O10": [6.45, 7.18, 3.12], "O11": [2.31, 1.28, 10.06], "O12": [8.0, 2.45, 2.32], "O13": [5.99, 5.73, 5.47], "O14": [1.18, 7.8, 7.3], "O15": [2.62, 2.95, 5.1], "O16": [5.87, 5.89, 0.74], "O17": [2.37, 4.57, 7.22], "O18": [4.67, 8.47, 11.64], "O19": [0.33, 5.23, 8.66], "O20": [9.49, 1.94, 4.45], "O21": [5.15, 10.5, 9.87], "O22": [4.75, 3.03, 7.01], "O23": [12.02, 5.08, 3.08], "O24": [9.6, 10.71, 3.03], "O25": [7.17, 8.66, 9.95], "O26": [8.67, 8.79, 7.75], "O27": [10.53, 3.58, 7.85], "O28": [7.69, 4.19, 4.2], "O29": [2.49, 6.7, 11.8], "O30": [4.27, 6.38, 3.49], "O31": [3.87, 4.59, 1.78], "O32": [3.88, 9.08, 4.12], "O33": [2.95, 2.08, 1.41], "O34": [7.34, 9.42, 3.81], "O35": [8.97, 10.5, 5.77], "O36": [11.97, 7.04, 1.03], "O37": [1.68, 7.37, 3.15], "O38": [3.4, 7.02, 5.8], "O39": [10.39, 8.61, 10.47], "O40": [5.71, 2.93, 1.18], "O41": [11.02, 10.19, 7.47], "O42": [11.5, 9.58, 4.54], "O43": [5.98, 11.1, 5.32], "O44": [7.02, 6.63, 7.92], "O45": [2.05, 9.34, 12.25], "O46": [8.48, 6.97, 4.86], "O47": [4.93, 9.66, 1.68], "O48": [6.75, 1.27, 10.22], "O49": [10.68, 5.1, 12.23], "O50": [0.17, 1.71, 5.9], "O51": [1.97, 10.31, 7.0], "O52": [6.76, 5.85, 10.38], "O53": [2.38, 4.11, 10.01], "O54": [2.14, 0.41, 4.41], "O55": [8.4, 6.03, 1.86], "O56": [5.5, 9.28, 7.5], "O57": [9.94, 6.26, 7.27], "O58": [1.45, 4.14, 0.64], "O59": [4.45, 5.66, 8.64], "O60": [4.56, 1.49, 11.74], "O61": [11.83, 10.4, 1.81], "O62": [11.96, 3.03, 10.88], "O63": [12.06, 2.37, 2.12], "O64": [8.02, 4.12, -0.04], "O65": [9.77, 2.14, 0.13], "O66": [2.4, 10.34, 2.27], "O67": [8.94, 10.88, 11.44], "O68": [3.01, 8.86, 9.11], "Te69": [5.48, 11.16, 7.09], "Te70": [7.69, 6.2, 12.4], "Te71": [3.32, 7.79, 0.53], "Te72": [5.19, 7.44, 4.88], "Te73": [11.39, 11.17, 3.56], "Te74": [8.03, 11.14, 4.19], "Te75": [7.47, 2.13, 0.58], "Te76": [11.85, 6.94, 3.16], "Te77": [4.01, 3.16, 0.29], "Te78": [0.59, 5.75, 12.0], "Te79": [1.16, 2.48, 9.3], "Te80": [8.04, 5.36, 5.77], "Te81": [1.28, 10.76, 0.58], "Te82": [9.39, 3.54, 3.5], "Te83": [6.1, 4.81, 8.95], "Te84": [4.83, 1.62, 9.88], "Te85": [1.46, 3.27, 2.43], "Te86": [3.81, 4.18, 5.95], "Te87": [10.31, 9.65, 11.97], "Te88": [1.27, 9.33, 8.45], "Te89": [10.04, 9.01, 6.4], "Te90": [10.11, 3.62, 11.16], "Te91": [8.23, 7.83, 2.92], "Te92": [1.81, 8.01, 5.26], "Te93": [4.98, 8.68, 9.41], "Te94": [2.32, 5.6, 8.85], "Te95": [10.45, 1.68, 7.33], "Te96": [3.95, 10.72, 3.24], "Te97": [8.3, 7.42, 9.07], "Te98": [8.28, 11.15, 9.47], "Te99": [6.38, 9.96, 0.51], "Te100": [1.98, 1.24, 6.09], "Te101": [5.51, 5.2, 2.56], "Hf102": [11.35, 5.13, 6.92]}}, "gap_in_hse06_ev": 3.91, "gap_in_r2scan_ev": 3.09, "levels": [{"charges": "+1/0", "above_valence_edge_in_hse06_ev": 0.73, "below_conduction_edge_in_hse06_ev": 3.18, "above_valence_edge_in_r2scan_ev": 0.32, "notes_on_hse06": ["Here a carrier lies mainly on the film's atoms beyond the defect's first neighbours at charge +1, in a trap that the film has anyway or that the defect made."]}, {"charges": "0/−1", "above_valence_edge_in_hse06_ev": 2.61, "below_conduction_edge_in_hse06_ev": 1.3, "above_valence_edge_in_r2scan_ev": 2.07, "notes_on_hse06": ["Here a carrier lies mainly on the film's atoms beyond the defect's first neighbours at charge −1, in a trap that the film has anyway or that the defect made."]}], "states_in_hse06": [{"charge": "+1", "unpaired_electrons": 1, "carriers": "some trapped elsewhere in the film", "lowest_of_the_charges_tried_at_fermi_levels": "below 0.73 eV", "formation_energy_in_r2scan_ev": -7.52, "correction_included_in_hse06_ev": 0.1, "bonds_of_the_added_Hf": "O at 1.96, O at 1.97, O at 2.07, O at 2.12, O at 2.18, O at 2.46 Å", "atoms_with_most_spin": [{"atom": "Te80", "spin": 0.3, "from_the_added_atom_angstrom": 3.6, "bonds": "O at 1.85, O at 1.96, O at 2.00, O at 2.03, O at 2.06 Å"}, {"atom": "O28", "spin": 0.2, "from_the_added_atom_angstrom": 4.1, "bonds": "Te at 1.93, Te at 2.06 Å"}, {"atom": "O57", "spin": 0.16, "from_the_added_atom_angstrom": 2.0, "bonds": "Hf at 1.97, Te at 2.03 Å"}, {"atom": "O44", "spin": 0.13, "from_the_added_atom_angstrom": 4.6, "bonds": "Te at 1.99, Te at 2.00 Å"}], "other_minima": [{"uncorrected_energy_over_this_in_hse06_ev": 0.06, "unpaired_electrons": 1}, {"uncorrected_energy_over_this_in_hse06_ev": 0.65, "unpaired_electrons": 1, "carriers": "on or beside the defect"}], "unpaired_electrons_tried_in_either_method": [1], "starts": {"HSE06": 4, "r²SCAN": 18}, "largest_force_ev_per_angstrom": 0.024, "relaxed_positions_of_atoms_that_moved_over_0.15_angstrom": {"O2": [6.92, 0.89, 7.5], "O3": [0.4, 6.4, 5.44], "O4": [11.72, 10.59, 11.54], "O5": [7.08, 11.37, 1.82], "O6": [12.09, 1.14, 8.48], "O7": [10.66, 4.28, 5.26], "O8": [4.96, 3.55, 10.21], "O9": [9.31, 1.64, 9.01], "O11": [2.52, 1.54, 10.33], "O12": [8.1, 2.68, 2.32], "O14": [1.49, 7.77, 7.43], "O15": [2.43, 3.12, 5.35], "O16": [5.7, 5.83, 0.82], "O17": [1.91, 4.83, 7.28], "O19": [0.03, 5.74, 8.67], "O21": [5.47, 10.47, 10.07], "O22": [4.31, 3.0, 7.37], "O23": [12.09, 4.94, 3.03], "O26": [8.92, 8.95, 7.86], "O27": [11.16, 3.51, 7.86], "O28": [8.04, 4.28, 4.66], "O29": [2.58, 6.57, 11.98], "O31": [3.86, 4.38, 1.98], "O36": [11.99, 6.93, 1.15], "O37": [1.61, 7.15, 3.34], "O39": [10.02, 8.54, 10.48], "O41": [11.19, 10.28, 7.23], "O42": [11.33, 9.48, 4.44], "O44": [7.19, 6.82, 7.63], "O46": [8.42, 7.13, 4.93], "O48": [6.79, 1.6, 10.12], "O49": [10.8, 5.03, 12.1], "O50": [0.24, 1.49, 5.81], "O51": [2.07, 10.22, 6.8], "O52": [6.35, 5.9, 10.25], "O53": [1.93, 4.33, 10.04], "O54": [2.29, 0.59, 4.29], "O55": [8.28, 6.1, 1.69], "O56": [5.63, 9.42, 7.55], "O57": [9.62, 6.07, 7.07], "O59": [4.21, 5.55, 8.3], "O60": [4.72, 1.49, 11.81], "O62": [11.94, 2.83, 10.73], "O63": [12.06, 2.22, 2.04], "O64": [7.88, 4.17, -0.22], "O65": [9.72, 2.23, -0.02], "O68": [3.14, 9.42, 9.16], "Te69": [5.62, 11.26, 7.08], "Te70": [7.45, 6.22, 12.32], "Te75": [7.59, 2.29, 0.62], "Te76": [11.81, 6.76, 3.12], "Te79": [1.33, 2.52, 9.31], "Te80": [7.87, 5.77, 6.07], "Te81": [1.23, 10.59, 0.54], "Te82": [9.61, 3.59, 3.79], "Te83": [5.77, 4.72, 8.96], "Te85": [1.48, 3.06, 2.43], "Te86": [3.58, 4.31, 6.33], "Te87": [10.15, 9.6, 11.98], "Te88": [1.41, 9.48, 8.38], "Te89": [10.1, 9.12, 6.29], "Te90": [10.19, 3.63, 10.98], "Te92": [1.71, 7.86, 5.35], "Te94": [1.89, 5.89, 8.92], "Te95": [10.72, 1.72, 7.28], "Te97": [8.45, 7.53, 9.01], "Te98": [8.3, 11.37, 9.5], "Te99": [6.42, 10.11, 0.58], "Hf102": [11.39, 5.27, 6.79]}}, {"charge": "0", "unpaired_electrons": 0, "lowest_of_the_charges_tried_at_fermi_levels": "above 0.73 eV and below 2.61 eV", "formation_energy_in_r2scan_ev": -7.19, "bonds_of_the_added_Hf": "O at 1.90, O at 2.04, O at 2.07, O at 2.11, O at 2.18, O at 2.69 Å", "unpaired_electrons_tried_in_either_method": [0], "starts": {"HSE06": 2, "r²SCAN": 12}, "largest_force_ev_per_angstrom": 0.018, "relaxed_positions_of_atoms_that_moved_over_0.15_angstrom": {"O3": [0.37, 6.38, 5.49], "O6": [11.99, 1.21, 8.49], "O7": [10.22, 4.62, 5.3], "O8": [5.04, 3.51, 10.23], "O11": [2.42, 1.45, 10.21], "O12": [8.15, 2.59, 2.26], "O14": [1.43, 7.75, 7.45], "O15": [2.49, 3.06, 5.31], "O16": [5.69, 5.82, 0.8], "O17": [1.99, 4.77, 7.28], "O19": [0.16, 5.54, 8.77], "O21": [5.43, 10.46, 10.04], "O22": [4.38, 2.95, 7.33], "O23": [12.14, 4.85, 3.2], "O25": [7.1, 8.54, 9.81], "O26": [8.72, 8.93, 7.8], "O27": [10.92, 3.55, 7.79], "O28": [7.81, 4.29, 4.29], "O29": [2.53, 6.61, 12.01], "O31": [3.84, 4.37, 1.96], "O33": [3.01, 1.92, 1.44], "O36": [11.97, 6.85, 1.24], "O37": [1.59, 7.09, 3.41], "O41": [11.1, 10.17, 7.29], "O42": [11.39, 9.39, 4.4], "O44": [7.07, 6.68, 7.71], "O48": [6.77, 1.51, 10.14], "O51": [1.93, 10.23, 6.8], "O52": [6.34, 5.88, 10.33], "O53": [2.13, 4.24, 10.07], "O54": [2.26, 0.54, 4.34], "O55": [8.25, 6.06, 1.72], "O56": [5.62, 9.37, 7.54], "O57": [9.73, 6.44, 7.36], "O58": [1.46, 3.99, 0.73], "O59": [4.28, 5.51, 8.33], "O62": [11.92, 2.95, 10.76], "O63": [12.11, 2.15, 2.05], "O64": [7.89, 4.17, -0.22], "O65": [9.7, 2.22, -0.06], "O68": [3.1, 9.38, 9.11], "Te70": [7.44, 6.22, 12.32], "Te75": [7.58, 2.24, 0.58], "Te76": [11.8, 6.67, 3.24], "Te78": [0.66, 5.65, 12.14], "Te80": [7.82, 5.5, 5.91], "Te82": [9.5, 3.63, 3.73], "Te83": [5.85, 4.72, 8.98], "Te85": [1.51, 3.02, 2.47], "Te86": [3.62, 4.25, 6.29], "Te88": [1.37, 9.45, 8.42], "Te90": [10.15, 3.69, 11.0], "Te92": [1.7, 7.84, 5.4], "Te93": [5.13, 8.72, 9.4], "Te94": [2.02, 5.78, 8.95], "Te95": [10.62, 1.74, 7.29], "Te97": [8.37, 7.39, 8.87], "Te98": [8.29, 11.31, 9.5], "Hf102": [11.24, 5.39, 6.9]}}, {"charge": "−1", "unpaired_electrons": 1, "carriers": "some trapped elsewhere in the film", "lowest_of_the_charges_tried_at_fermi_levels": "above 2.61 eV", "formation_energy_in_r2scan_ev": -5.12, "correction_included_in_hse06_ev": 0.01, "bonds_of_the_added_Hf": "O at 2.02, O at 2.06, O at 2.07, O at 2.08, O at 2.14, O at 2.16 Å", "atoms_with_most_spin": [{"atom": "Te94", "spin": 0.59, "from_the_added_atom_angstrom": 3.5, "bonds": "O at 1.91, O at 2.03, O at 2.21, O at 2.45 Å"}, {"atom": "O19", "spin": 0.12, "from_the_added_atom_angstrom": 2.0, "bonds": "Te at 1.91, Hf at 2.02 Å"}], "other_minima": [{"uncorrected_energy_over_this_in_hse06_ev": 0.63, "unpaired_electrons": 1}], "unpaired_electrons_tried_in_either_method": [1], "starts": {"HSE06": 2, "r²SCAN": 10}, "largest_force_ev_per_angstrom": 0.041, "relaxed_positions_of_atoms_that_moved_over_0.15_angstrom": {"O2": [6.88, 0.94, 7.45], "O3": [0.31, 6.49, 5.5], "O4": [11.57, 10.85, 11.62], "O6": [12.08, 1.14, 8.38], "O7": [10.09, 4.63, 5.27], "O8": [5.13, 3.79, 10.13], "O9": [9.34, 1.58, 8.98], "O10": [6.54, 7.08, 3.21], "O11": [2.72, 2.01, 10.43], "O12": [8.16, 2.49, 2.23], "O13": [5.68, 5.53, 5.37], "O14": [1.62, 7.9, 7.59], "O15": [2.81, 2.48, 4.92], "O17": [1.48, 4.24, 6.6], "O18": [4.5, 8.65, 11.81], "O19": [0.15, 5.8, 8.51], "O21": [5.46, 10.69, 10.1], "O22": [3.93, 3.32, 7.39], "O23": [12.17, 4.91, 3.27], "O25": [6.74, 8.47, 9.82], "O26": [8.35, 8.88, 7.7], "O27": [10.92, 3.52, 7.83], "O28": [7.89, 4.31, 4.12], "O29": [2.54, 6.62, 12.2], "O30": [4.27, 6.45, 3.33], "O31": [3.9, 4.39, 1.97], "O32": [3.66, 9.03, 4.21], "O34": [7.46, 9.38, 3.92], "O35": [9.05, 10.62, 5.71], "O36": [11.92, 6.89, 1.29], "O37": [1.54, 7.16, 3.42], "O38": [3.25, 6.83, 5.72], "O39": [10.12, 8.5, 10.77], "O41": [10.73, 10.16, 7.75], "O42": [11.45, 9.38, 4.41], "O44": [6.91, 6.65, 7.58], "O45": [1.78, 9.21, 12.21], "O47": [5.14, 9.57, 2.03], "O48": [6.89, 1.75, 10.02], "O49": [10.75, 5.06, 12.08], "O51": [1.29, 10.2, 6.67], "O52": [6.94, 5.75, 9.95], "O53": [1.85, 4.61, 10.22], "O54": [1.8, 0.21, 4.14], "O56": [5.43, 9.56, 7.59], "O57": [9.64, 6.18, 7.19], "O59": [4.36, 6.17, 8.78], "O60": [4.89, 1.7, 11.74], "O62": [11.97, 2.89, 10.77], "O63": [12.15, 2.14, 1.94], "O65": [9.73, 2.18, -0.03], "O66": [2.63, 10.21, 1.91], "O67": [8.75, 10.91, 11.47], "O68": [2.94, 10.22, 8.88], "Te69": [5.54, 11.4, 7.06], "Te71": [3.2, 7.95, 0.71], "Te72": [5.07, 7.23, 4.93], "Te76": [11.74, 6.71, 3.25], "Te79": [1.45, 2.93, 9.46], "Te80": [8.35, 5.38, 5.89], "Te83": [5.76, 4.99, 8.64], "Te84": [4.86, 1.88, 9.86], "Te85": [1.52, 3.05, 2.33], "Te86": [3.21, 4.07, 5.89], "Te87": [10.09, 9.72, 12.11], "Te88": [1.16, 9.78, 8.52], "Te89": [9.83, 9.08, 6.56], "Te90": [10.18, 3.63, 11.01], "Te92": [1.69, 7.88, 5.33], "Te93": [4.86, 9.07, 9.43], "Te94": [1.93, 6.38, 8.9], "Te95": [10.62, 1.73, 7.31], "Te96": [3.86, 10.6, 3.28], "Te97": [7.99, 7.32, 8.95], "Te98": [8.25, 11.37, 9.47], "Te99": [6.39, 9.97, 0.7], "Te100": [1.85, 0.93, 5.88], "Hf102": [11.44, 5.26, 6.8]}}]}